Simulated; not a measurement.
{"formula": "YCuTeS", "space_group": "P2_1/c", "property": "point defect", "of": {"defect": "S vacancy"}, "method": {"name": "r²SCAN supercell at one k-point, searched from several starting structures in PBEsol, corrected for its size, and set against HSE06's band edges", "program": "VASP 6.6.1, with our DFT code for the band edges and the permittivity, and pydefect 0.10.1 for the correction", "known_error": "Seven anion vacancies' levels were 0.6 eV from measured ones on average; formation energies were 0.5 eV off for Schottky and Frenkel pairs, nearly all in halides, and a like calculation of neutral oxygen vacancies was 0.8 eV off."}, "notes": ["Charges from +2 to 0 were calculated, in a supercell of 48 atoms whose images lie 9.7 Å apart. There, at one mean-value k-point, away from Γ, VASP relaxed seven defect structures with PBEsol, and then, with r²SCAN, the best at each charge that the defect held. A relaxation stops, often at its first step in the second functional, once it is predicted to gain under 4 meV more in the first or 8 meV in the second, and that gain is counted. One that runs out of steps may have up to 50 meV left. The size correction (after Kumagai and Oba) uses a static permittivity of 20 to 37 by axis.", "Only the nearest neighbours are listed, so longer bonds may be left out.", "The remaining notes are on the crystal's structure and ground state.", "r²SCAN puts Cu's and Ag's filled d levels too high, so such a compound's gap is typically 0.6 to 1.1 eV too narrow, and can close.", "With spin–orbit coupling a gap in r²SCAN is usually too narrow, so it needn't be nearer the real one than the gap without."], "caution": "Some of these results are doubtful; see the notes after them.", "values": {"host_band_gap_eV": 1.13, "stable_charges": [2, 0], "further_charges_may_be_stable": true, "transition_levels": [{"charges": "+2/0", "above_valence_band_eV": 0.55, "below_conduction_band_eV": 0.59}], "formation_energy_with_fermi_level_at_valence_band_top_eV": {"+2": 1.26, "+1": 1.87, "0": 2.35}, "formation_energy_with_fermi_level_in_mid_gap_eV": 2.35, "growth_for_these_energies": {"favours_the_defect": "most", "chemical_potentials_from_elements_at_0_K_eV": {"S": -1.41}, "in_equilibrium_with": ["the phases into which the crystal would decompose, in its place", "elemental Cu", "solid Cu₇Te₄ from OQMD", "solid Y₂TeS₂ from the Materials Project", "solid Y₂Te₃ from the Materials Project"]}, "capture_of_a_carrier": {"charge_before": 1, "captures": "hole", "zero_phonon_line_eV": 0.61, "relaxation_energy_eV": 0.38, "mean_phonon_energy_meV": 14, "huang_rhys_factor": 27.1, "classical_barrier_to_nonradiative_capture_eV": 0.03, "emission_peak_if_radiative_eV": null, "emission_width_at_300_K_eV": null}}, "structure": {"cell": {"a": 6.309, "b": 7.42, "c": 7.441, "beta": 92.73}, "sites": [["Y", "4e", 0.1377, 0.0227, 0.2699], ["Cu", "4e", 0.4229, 0.6543, 0.4637], ["Te", "4e", 0.3791, 0.1115, 0.7242], ["S", "4e", 0.0774, 0.7322, 0.4993]], "relaxed_in": "r²SCAN", "starting_structure": "a guess, made by putting other elements into another crystal's structure, and relaxing or resizing it with learned potentials"}, "ground_state": {"method": "r²SCAN", "program": "our DFT code", "energy_above_hull_meV_per_atom": 35, "magnetic_order": "none"}, "notes_on_the_results": {"notes": ["Aligned by the mean electrostatic potential, HSE06's valence-band top lies 0.40 eV below r²SCAN's, and its conduction-band bottom 0.03 eV above r²SCAN's, whose gap is 0.71 eV with the supercell's settings. These values leave out spin–orbit coupling, which narrows the ground state's gap by 0.10 eV. Unless it is said below, a deep level stays put while those edges move, so its depth changes by that edge's shift.", "The level (+2/0) takes more than one electron at once, but there the charge +1 lies 0.06 eV higher, so near that a negative U isn't shown.", "At a charge of +2, its nearest Cu (at first 2.28 Å away) moves about 0.4 Å outwards, and its nearest Y (at first 2.78 Å away) moves about 0.3 Å outwards. At a charge of 0, one Cu atom nearby moves 1.0 Å towards the site, and then has 3 Te at 2.84 to 2.95 Å, 3 Y at 2.99 to 3.13 Å and 1 Cu at 3.28 Å.", "These energies put the crystal 35 meV per atom above its competing phases of other formulas, so it is taken as level with them, which narrows the chemical potentials' range or fixes them.", "At a charge of +1 the defect can capture a hole from the valence-band top, which frees 0.61 eV. The atoms then move, by 4.9 amu^½ Å in mass-weighted distance, and give 0.38 eV to phonons, so the emission peaks at 0.23 eV. Of that relaxation, 0.09 eV is the correction for the cell's size, mostly for the ions' polarisation beyond it. The motion and its forces are only those within the cell. By the forces that set off that motion, the phonons' mean energy is 14 meV, and so the Huang–Rhys factor is 27. That makes the band 0.17 eV wide at half its height in the cold, and 0.33 eV at 300 K. The two states' parabolas cross 0.03 eV up, which is the classical barrier to capture without light. Any error in HSE06's gap passes into these energies. This capture is at the level (+2/+1), 0.61 eV above the valence-band top and 0.53 eV below the conduction-band bottom. That isn't among the levels above, since the state at a charge of +1 misses being stable by 0.06 eV where it comes nearest. In that state, with one unpaired electron and 59% of the atoms' spin on four Y and one Cu, its nearest Cu (at first 2.28 Å away) moves about 0.05 Å inwards, and its nearest Y (at first 2.78 Å away) moves about 0.15 Å outwards. Stiff modes rule the phonons' mean energy, so the Huang–Rhys factor is a lower bound. By these energies so much of what the capture frees goes to phonons that it would hardly give light, so its peak and width are only for information. In our tests in GaN, this method's emission peaks were 0.15 to 0.9 eV too low.", "No run was made at a negative charge, since the search stops where PBEsol shows no level of the defect's own for more electrons, so such a state isn't ruled out."]}, "run_times": {"this_property": ["Our DFT code, r²SCAN single point (16 atoms, 36 k-points): 15 s on 4 vCPUs (Intel Xeon).", "Our DFT code, HSE06 single point with band energies (16 atoms, 54 k-points, bands at 1 k-point): 4.4 min on 16 vCPUs (AMD EPYC).", "Our DFT code, HSE06 single point (16 atoms, 54 k-points): 3.6 min on 16 vCPUs (AMD EPYC).", "Our DFT code, r²SCAN single point with band energies (16 atoms, 54 k-points, bands at 4 k-points): 19 s on 4 vCPUs (Intel Xeon).", "Our DFT code, r²SCAN DFPT Γ-point phonons, permittivity and Born charges with their ground state (16 atoms, 108 k-points, 441-point k-mesh for the density and further k-points of its own for the field's response): 6.4 min on 16 vCPUs (AMD EPYC).", "pydefect, finite-size charge corrections, 9 runs: 2 to 3 s each on 4 vCPUs, summing to 19 s.", "Its runs, timed or not, include those on the perfect crystal, and any on an element, but not those behind its hull of competing phases."]}}